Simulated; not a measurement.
{"formula": "SrSeO3", "space_group": "P2_1/c", "property": "point defect", "of": {"defect": "F on O's site", "site": ["O", "4e", 0.0966, 0.6584, 0.5973]}, "method": {"name": "r²SCAN+rVV10 supercell at one k-point, searched from several starting structures in PBEsol, corrected for its size, and set against HSE06's band edges", "program": "VASP 6.6.1, with our DFT code for the band edges and the permittivity, and pydefect 0.10.1 for the correction"}, "notes": ["Charges from +1 to −3 were calculated, in a supercell of 80 atoms whose images lie 11.4 Å apart. There, at one mean-value k-point, away from Γ, VASP relaxed 20 defect structures with PBEsol, and then, with r²SCAN+rVV10, the best at each charge that the defect held. A relaxation stops, often at its first step in the second functional, once it is predicted to gain under 4 meV more in the first or 8 meV in the second, and that gain is counted. One that runs out of steps may have up to 50 meV left. The size correction (after Kumagai and Oba) uses a static permittivity of 9.1 to 16.7 by axis. Of three sites it is on the one that is lowest at a charge of +1, by 0.20 and 0.28 eV in PBEsol. Its other charges were started only there, and on another site its levels may differ.", "The remaining notes are on the crystal's structure and ground state.", "The gap in r²SCAN+rVV10 is typically 20 to 30% too narrow, by our tests."], "caution": "Some of these results are doubtful; see the notes after them.", "structure": {"cell": {"a": 5.706, "b": 6.486, "c": 8.132, "beta": 95.38}, "sites": [["Sr", "4e", 0.1454, 0.215, 0.1746], ["Se", "4e", 0.3424, 0.6927, 0.0823], ["O", "4e", 0.0966, 0.6584, 0.5973], ["O", "4e", 0.3539, -0.0628, 0.7657], ["O", "4e", 0.2296, 0.5087, 0.9479]], "relaxed_in": "r²SCAN+rVV10", "starting_structure": "a calculated one from the Alexandria database"}, "values": {"host_band_gap_eV": 5.89, "stable_charges": null, "transition_levels": [{"charges": "+1/0", "above_valence_band_eV": null, "below_conduction_band_eV": null}, {"charges": "0/-1", "above_valence_band_eV": null, "below_conduction_band_eV": null}], "formation_energy_with_fermi_level_at_valence_band_top_eV": {"+1": -0.97, "0": null, "-1": 4.38}, "formation_energy_with_fermi_level_in_mid_gap_eV": null, "growth_for_these_energies": {"favours_the_defect": "most", "chemical_potentials_from_elements_at_0_K_eV": {"F": -3.62, "O": -1.53}, "in_equilibrium_with": ["elemental Se", "solid Sr₂(Se₂O₅)(SeO₃) (structure by analogy)", "solid SrF₂ from the Materials Project"]}, "unpaired_electrons": {"+1": 0, "0": 1, "-1": 0}}, "ground_state": {"method": "r²SCAN+rVV10", "program": "our DFT code", "energy_above_hull_meV_per_atom": 71, "magnetic_order": "none"}, "notes_on_the_results": {"notes": ["Aligned by the mean electrostatic potential, HSE06's valence-band top lies 0.63 eV below r²SCAN+rVV10's, and its conduction-band bottom 0.45 eV above r²SCAN+rVV10's, whose gap is 4.81 eV with the supercell's settings. Unless it is said below, a deep level stays put while those edges move, so its depth changes by that edge's shift.", "The charges' crossing (+1/−1) lies 2.67 eV above the valence-band top.", "At a charge of +1, it has 1 Se at 2.26 Å, 3 Sr at 2.46 to 2.50 Å and 1 O at 2.71 Å, where O had 1 Se at 1.72 Å, 3 Sr at 2.51 to 2.55 Å and 1 O at 2.76 Å. At a charge of −1, it has 3 Sr at 2.28 to 2.40 Å and 2 O at 2.63 to 2.67 Å, where O had 1 Se at 1.72 Å, 3 Sr at 2.51 to 2.55 Å and 1 O at 2.76 Å (of which 1 Se is now 2.95 Å away), and lies 1.1 Å off the site. At a charge of −3, it has 3 Sr at 2.29 to 2.40 Å and 2 O at 2.56 to 2.62 Å, where O had 1 Se at 1.72 Å, 3 Sr at 2.51 to 2.55 Å and 1 O at 2.76 Å (of which 1 Se is now 3.03 Å away), and lies 1.5 Å off the site, and one O atom has moved 1.5 Å away from the defect's site. At a charge of 0 the defect has the localised electron. 42% of its orbital is on one Se, with 41% in all on three O nearby. The Se's 3 bonds to O, of 1.69 to 1.84 Å, lengthen by between 0.01 and 0.76 Å. The Se moves 0.30 Å relative to those neighbours. A bond breaks between one O and one Se, which part from 1.84 to 2.60 Å.", "The following capture's numbers are only for information, and aren't settled, since the energy of one of its two charges isn't. At a charge of 0 the defect can capture a hole from the valence-band top, which frees 2.00 eV. The atoms then move, by 6.6 amu^½ Å in mass-weighted distance, and give 1.43 eV to phonons, so the emission peaks at 0.57 eV. Of that relaxation, 0.35 eV is the correction for the cell's size, mostly for the ions' polarisation beyond it. The motion and its forces are only those within the cell. By the forces that set off that motion, the phonons' mean energy is 33 meV, and so the Huang–Rhys factor is 43. That makes the band 0.51 eV wide at half its height in the cold, and 0.68 eV at 300 K. The two states' parabolas cross 0.06 eV up, which is the classical barrier to capture without light. Any error in HSE06's gap passes into these energies.", "At a charge of −3 at least one starting structure didn't settle, or rearranged the whole cell, and is left out.", "At a charge of 0 the electron is loosely trapped. In our tests such ones came out up to 1.1 eV deeper than in HSE06, so that charge's energy and levels aren't settled. At a charge of −3, but for the move of the conduction-band bottom to HSE06's, electrons are bound hardly more deeply than in the perfect crystal, if at all, and may lie on the host. So that charge isn't counted. That charge may be the lowest in mid-gap, so the energy there isn't settled. Whether a charge more negative than −1 is stable isn't known, since that turns on an energy that this method can't give.", "These numbers aren't settled, and are only for information. The charges that came out stable are +1, 0, −1 and −3. With the Fermi level at the valence-band top, the formation energy came out at 1.03 eV at a charge of 0, 8.89 eV at −2 and 12.21 eV at −3. A localised carrier's energy is from an orbital of the distorted cell without it, and moves with its band edge from r²SCAN to HSE06. Counted from the valence-band top, the runs put the level (+1/0) at 2.00 eV, the level (0/−1) at 3.35 eV and the level (−1/−3) at 3.92 eV. In mid-gap the formation energy came out at 1.03 eV.", "F₂ and O₂ are taken as no richer than at 1000 K and 1 bar, and all else is at 0 K. With the Fermi level less than 0.97 eV above the valence-band top, or less than 1.51 eV below the conduction-band bottom, its energy is below zero, so it would form until it had pushed the Fermi level back.", "Only the nearest neighbours are listed, so longer bonds may be left out. HSE06 often makes so wide a gap too narrow, by a few tenths of an eV or, in the widest, by over 2 eV, so levels may lie further from one edge or both than is given, and one just inside the true gap may be missed. The edges' error also passes into the formation energies of charged states, and of those with a shallow or localised carrier.", "The remaining notes are on the crystal's structure and ground state.", "The crystal's relaxation moved far from the starting structure.", "The crystal's strongest bonds, judged by their lengths, formed layers before its relaxation, and now form a three-dimensional network.", "The crystal lies 71 meV per atom above another structure of this formula, a measured one (COD 2213989) in space group P2_1/m."], "on_the_method": {"known_error": "Twenty donors' levels were 0.15 eV from measured ones on average, but the seven deeper than 0.1 eV were 0.4 off and the worst 1.4; formation energies were 0.5 eV off for Schottky and Frenkel pairs, nearly all in halides, and a like calculation of neutral oxygen vacancies was 0.8 eV off."}}, "run_times": {"this_property": ["Our DFT code, r²SCAN single point (20 atoms, 36 k-points): 25 s on 4 vCPUs (Intel Xeon).", "Our DFT code, r²SCAN single point (20 atoms, 126 k-points): 17 s on 16 vCPUs (Intel Xeon).", "Our DFT code, r²SCAN single point with band energies (20 atoms, 36 k-points, bands at 94 k-points): 16 s on 16 vCPUs (Intel Xeon).", "Our DFT code, r²SCAN single point with band energies, 2 runs (20 atoms): 23 s (60 k-points, bands at 4 k-points) and 28 s (36 k-points, bands at 10 k-points) on 4 vCPUs (Intel Xeon).", "Our DFT code, HSE06 single point (20 atoms, 24 k-points): 51 s on 16 vCPUs (Intel Xeon).", "Our DFT code, r²SCAN DFPT Γ-point phonons, permittivity and Born charges with their ground state (20 atoms, 36 k-points, further k-points of its own for the field's response): 45 s on 16 vCPUs (Intel Xeon).", "pydefect, finite-size charge corrections, 27 runs: 1 to 3 s each on 4 vCPUs, summing to 55 s.", "Its runs, timed or not, include those on the perfect crystal, and any on an element, but not those behind its hull of competing phases."]}}